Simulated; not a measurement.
{"formula": "InP0.889As0.111", "space_group": "F-43m", "property": "random alloy", "of": {"alloy": "InP1-xAsx", "x": 0.111}, "method": {"name": "r²SCAN+rVV10 on a special quasirandom cell of 90 atoms, at 0 K and without the entropy of mixing; the gap is HSE06's without spin–orbit coupling, self-consistent on one k-point, plus what a dense mesh adds in the end members, and with degenerate band edges averaged", "program": "The DFT code, and icet 4.0 for the arrangement", "known_error": "In our tests on 14 alloys of tetrahedral semiconductors, the gap (with spin–orbit coupling, where that was calculated) was on average 0.2 eV narrower than the measured one (mostly at low temperature); outside the nitrides the bowing was on average 0.1 eV off, and usually too small; and six alloys' interaction parameters lay on average 0.03 eV from those fitted to phase diagrams, usually above."}, "notes": ["The distances are means over each shared site's 4 nearest atoms.", "Our list of phases has no other structure of this formula, so none was compared."], "values": {"band_gap_eV": 1.3, "band_gap_with_spin_orbit_eV": 1.26, "gap_type": "direct", "valence_top_at": "Γ", "conduction_bottom_at": "Γ", "bowing_at_this_x_eV": 0.11, "end_members_gaps_in_this_structure_eV": {"InP": 1.42, "InAs": 0.43}, "mixing_energy_meV_per_atom": 1.6, "interaction_parameter_eV_per_shared_site": 0.032, "formation_energy_eV_per_atom": -0.352, "density_g_per_cm3": 4.86, "volume_Å3_per_atom": 25.77, "volume_above_vegards_law_percent": 0.0, "mean_nearest_neighbour_distances_Å": {"In–P": 2.55, "In–As": 2.61}}, "structure": {"cell": {"a": 5.907}, "sites": [["In", "4a", 0, 0, 0], [{"P": 0.889, "As": 0.111}, "4c", 0.25, 0.25, 0.25]], "relaxed_in": "r²SCAN+rVV10", "starting_structure": "one between the relaxed InP and InAs, both begun in the structure of InP, which is a measured one from the Crystallography Open Database"}, "ground_state": {"method": "r²SCAN+rVV10", "program": "dft", "energy_above_hull_meV_per_atom": 2}, "notes_on_the_results": {"notes": ["The gap with spin–orbit coupling is HSE06's, less the 0.04 eV that the coupling takes from r²SCAN+rVV10's gap in this cell.", "The structure is the supercell's average, in InP's symmetry, and the atoms lie up to 0.08 Å from its sites. A learned potential took the relaxation's first steps, and DFT finished it.", "The formation energy is relative to fcc In, black P (measured enthalpies start from red P or else from white P, which lies higher) and grey As."]}, "run_times": {"this_property": ["r²SCAN+rVV10 single point, 8 runs (2 atoms): from 2 s (9×9×9 k-mesh) to 17 s (360 k-points) on 4 vCPUs, summing to 39 s.", "r²SCAN+rVV10 relaxation, 2 runs (2 atoms, 4 steps): 5 s (6×6×6 k-mesh) and 9 s (12×12×12 k-mesh) on 4 vCPUs.", "r²SCAN+rVV10 relaxation (90 atoms, 2×2×2 k-mesh, 4 steps): 11 min on 16 vCPUs (Intel Xeon).", "r²SCAN+rVV10 single point with band energies, 7 runs (2 atoms): from 2 s (6×6×6 k-mesh, bands at 45 k-points) to 9 s (45 k-points, bands at 3 k-points) on 4 vCPUs, summing to 33 s.", "r²SCAN+rVV10 single point with band energies (90 atoms, 1 k-point, bands at 5 k-points): 3.2 min on 16 vCPUs (AMD EPYC).", "The learned potential PET-MAD, first guess at the structure, which DFT may not use (2 atoms): 12 s on 4 vCPUs (AMD EPYC).", "The learned potential PET-MAD, relaxations of the shaken end members, with the choice of their supercell (90 atoms): 77 s on 4 vCPUs (AMD EPYC).", "HSE06 single point with band energies, 4 runs (2 atoms, bands at 3 k-points): from 11 s (7×7×7 k-mesh) to 17 s (45 k-points) on 16 vCPUs, summing to 51 s.", "icet and the learned potential PET-MAD, search for a special quasirandom structure, and its relaxation to start DFT from (90 atoms): 51 s on 4 vCPUs (AMD EPYC).", "r²SCAN+rVV10+SOC single point with band energies, 2 runs (2 atoms, 45 k-points, bands at 3 k-points): 5 to 7 s each on 4 vCPUs (AMD EPYC).", "r²SCAN+rVV10+SOC single point with band energies (90 atoms, 1 k-point, bands at 1 k-point): 28 min on 16 vCPUs (AMD EPYC).", "HSE06 single point with unfolded bands (90 atoms, 1 k-point, bands at 2 k-points): 20 min on 16 vCPUs (AMD EPYC).", "Together these used 17 vCPU-hours.", "Its runs, timed or not, include those on its pure end members."]}}